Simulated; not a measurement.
{"formula": "Ca2CuSn6", "space_group": "Amm2", "property": "Mössbauer parameters", "of": {"nucleus": "119Sn"}, "method": {"name": "r²SCAN", "program": "dft", "known_error": "In our tests its isomer shifts missed 27 measured ones by 0.12 mm/s on average, and its splittings were typically a quarter off, and too large for tin(II)."}, "notes": ["The parameters are for atoms at rest. Velocities are for the γ ray of 23.87 keV. The splitting has the sign of eQVzz, for the excited level's tabulated quadrupole moment Q of −132 mb (Stone, IAEA, INDC(NDS)-0833, 2021). A site's number counts its element's sites in the structure's order.", "The isomer shift is against CaSnO₃ or SnO₂, from the density at the nucleus by a straight line that is fitted to the measured shifts of 27 sites. How well it ranks similar crystals hasn't been tested.", "Spin–orbit coupling is left out, which can move the gradients at and beside Sn. In our tests it moved some heavy elements' by next to nothing, and Bi's in Bi₂Se₃ by over half.", "Where the asymmetry is near 1, the signs and Vzz's axis say little.", "The remaining notes are on the crystal's structure and ground state.", "r²SCAN puts grey tin, the reference for Sn, about 0.1 eV per atom too far below white tin, the metal (against the real difference in Mehl et al., arXiv:2010.07168). So a metal's formation energy can be about 0.1 eV too high for each Sn atom, as our fit to measured intermetallics also finds, with a wide scatter. That changes its energy above the hull only where elemental Sn is a competing phase."], "values": {"sites": {"Sn1": {"isomer_shift_mm_per_s": 2.12, "quadrupole_splitting_mm_per_s": 1.09, "Vzz_1e21_V_per_m2": -11.6, "asymmetry": 0.95, "Vzz_axis": "along c (towards a neighbouring Sn)"}, "Sn2": {"isomer_shift_mm_per_s": 2.39, "quadrupole_splitting_mm_per_s": -0.47, "Vzz_1e21_V_per_m2": 5.18, "asymmetry": 0.82, "Vzz_axis": "along a"}, "Sn3": {"isomer_shift_mm_per_s": 2.11, "quadrupole_splitting_mm_per_s": -1.03, "Vzz_1e21_V_per_m2": 11.6, "asymmetry": 0.67, "Vzz_axis": "along a"}, "Sn4": {"isomer_shift_mm_per_s": 2.36, "quadrupole_splitting_mm_per_s": -0.49, "Vzz_1e21_V_per_m2": 5.48, "asymmetry": 0.72, "Vzz_axis": "along b"}, "Sn5": {"isomer_shift_mm_per_s": 1.85, "quadrupole_splitting_mm_per_s": -0.48, "Vzz_1e21_V_per_m2": 5.72, "asymmetry": 0.11, "Vzz_axis": "along b"}, "Sn6": {"isomer_shift_mm_per_s": 2.27, "quadrupole_splitting_mm_per_s": 0.97, "Vzz_1e21_V_per_m2": -11.6, "asymmetry": 0.09, "Vzz_axis": "along a"}}, "mean_isomer_shift_mm_per_s": 2.18}, "structure": {"cell": {"a": 4.482, "b": 4.432, "c": 23.971}, "sites": [["Ca", "2a", 0, 0, 0], ["Ca", "2a", 0, 0, 0.341], ["Cu", "2b", 0.5, 0, 0.5567], ["Sn", "2a", 0, 0, 0.6141], ["Sn", "2a", 0, 0, 0.7348], ["Sn", "2b", 0.5, 0, 0.1148], ["Sn", "2b", 0.5, 0, 0.2359], ["Sn", "2b", 0.5, 0, 0.4516], ["Sn", "2b", 0.5, 0, 0.8769]], "relaxed_in": "r²SCAN", "starting_structure": "a calculated one from the Alexandria database"}, "ground_state": {"method": "r²SCAN", "program": "dft", "energy_above_hull_meV_per_atom": 39, "magnetic_order": "none"}, "notes_on_the_results": {"notes": ["By Löwdin's projections, Sn1's valence shell holds 1.48 s and 2.76 p electrons, of which the p orbital along the axis of Vzz holds 1.02 electrons, and the two across it 0.87 each on average; Sn3's valence shell holds 1.48 s and 2.76 p electrons, of which the p orbital along the axis of Vzz holds 0.83 electrons, and the two across it 0.96 each on average; Sn6's valence shell holds 1.49 s and 2.88 p electrons, of which the p orbital along the axis of Vzz holds 1.13 electrons, and the two across it 0.87 each on average. These counts move charge from anions to cations, so they compare only between sites with like neighbours, and to about 0.03 electron. In our tests such counts followed large changes of a gradient, but not always those of about 10%. In a few test crystals an s electron was worth about +3.6 mm/s of shift, and a p electron −0.4."]}, "run_times": {"this_property": ["r²SCAN single point with electric field gradients, 2 runs (9 atoms): 22 s (800 k-points) and 46 s (1,800 k-points) on 16 vCPUs (AMD EPYC).", "r²SCAN single point (9 atoms, 432 k-points): 58 s on 4 vCPUs (AMD EPYC).", "Together these used 22 vCPU-minutes."]}}